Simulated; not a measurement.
{"property": "energy of a planar fault", "host": "SiC", "host_structure": "wurtzite", "fault": "inversion domain boundary of Holt's type on (1 0 -1 0)", "series": ["The inversion domain boundary of Holt's type on (1 0 -1 0) in wurtzite crystals", "Planar faults in wurtzite SiC"], "definition": "The energy is the excess over the perfect crystal, for each unit of the fault's area. The two elements change places across the boundary, so that as built like atoms bond, as many of each. As it relaxed, its two sides moved 0.2 Å sideways from the ideal structure's.", "method": "r²SCAN, with plane waves and PAW, in a periodic cell of 88 atoms with no vacuum, and two boundaries in its 59 Å. The learned potential PET-MAD relaxed 4 shaken starts, and 4 in cells doubled in the plane. r²SCAN relaxed the ideal structure, the potential's lowest and a shake of the best, with the atoms and the cell's third vector free. No atom was added or removed. The plane waves faded out smoothly about a cutoff of 390 eV, with Gaussian smearing of 0.01 eV, and energies are taken to zero width. It was relaxed on 9×6×1 k-points, and its energy is on 15×9×1. The DFT code's search for lower electronic states ran on each final structure, and included magnetic ones. HSE06, PBEsol and LDA repeated it as single points on r²SCAN's structures, at 390, 390 and 390 eV. The structures were scaled by 1.000 for PBEsol and 0.994 for LDA, which brings the pure host to that functional's own volume. HSE06 took the coarser mesh, and its energies add r²SCAN's change from that to the finer one. TASK gave band edges alone. There is no spin–orbit coupling, and no vibration or temperature. Neighbours are listed out to 2.30 Å, or to 1.22 times the nearest one's distance if that is more.", "known_errors": "Boundaries of this sort haven't been checked against measurements. Cells half as long again moved 14 faults' energies by 1.2 mJ/m² (0.5%) on average, and at most by 9 (2.5%). A search with about three times the starts changed none of 19 boundaries drawn at random.", "fault_energy_mJ_per_m2": {"r2SCAN": 2114, "HSE06": 2038, "PBEsol": 1869, "LDA": 1928}, "agreement": "The methods agree on the sign. They span 245, or 12% of their mean size.", "band_edges": {"about": "These are one-electron levels of the repeated cell, with no exciton. Each shift is from the perfect crystal's edge, aligned by the atoms' potentials midway between faults, and a narrowing over the gap means that the bands overlap. r²SCAN looked for the edges at the crystal's valleys and along lines of the plane's zone, and the other functionals took its best k-points, which are in the cell's first two reciprocal vectors. A share is a level's within 4 Å of a fault's middle, where 27% of the atoms lie. A level that the fault binds weakly or repels depends on the faults' spacing. A shift away from the gap comes from the repetition, and a lone fault has none. Against 12 measured falls of an exciton's energy at stacking faults, HSE06's narrowing had a median error of 23% (0.03 eV). It was within 15% for six of seven faults in 4H-SiC and 78% too large for the (4,1) fault, and 31 to 52% too small in GaN, ZnO and GaAs. Other boundaries' levels weren't checked. Cells half as long again moved five narrowings by 0.02 eV (14%) on average, and more than doubled 3C-SiC's, which is polar.", "HSE06": {"perfect_gap_eV": 3.16, "narrowing_eV": 0.664, "last_filled_level": {"shift_eV": 0.668, "share_near_a_fault": 0.84, "k_in_the_plane": [0.0, 0.0]}, "first_empty_level": {"shift_eV": 0.004, "share_near_a_fault": 0.26, "k_in_the_plane": [0.333, 0.0]}}, "r2SCAN": {"perfect_gap_eV": 2.659, "narrowing_eV": 0.655, "last_filled_level": {"shift_eV": 0.66, "share_near_a_fault": 0.84, "k_in_the_plane": [0.0, 0.0]}, "first_empty_level": {"shift_eV": 0.005, "share_near_a_fault": 0.25, "k_in_the_plane": [0.333, 0.0]}}, "TASK": {"perfect_gap_eV": 3.053, "narrowing_eV": 0.76, "last_filled_level": {"shift_eV": 0.768, "share_near_a_fault": 0.86, "k_in_the_plane": [0.0, 0.0]}, "first_empty_level": {"shift_eV": 0.007, "share_near_a_fault": 0.25, "k_in_the_plane": [0.333, 0.0]}}, "agreement_on_the_narrowing": "The methods agree on the sign. They span 0.105, or 15% of their mean size."}, "at_the_fault_r2SCAN": {"energy_for_each_cell_of_the_plane_meV": 2048.3, "area_of_that_cell_ang2": 15.53, "on_the_coarser_mesh_mJ_per_m2": 2114, "expansion_along_the_normal_ang": 0.097, "nearest_inequivalent_atoms": [{"element": "C", "height_ang": -4.51, "neighbours_ang": "1 Si at 1.870, 2 Si at 1.878, 1 Si at 1.896"}, {"element": "Si", "height_ang": -4.46, "neighbours_ang": "4 C at 1.895"}, {"element": "Si", "height_ang": -3.64, "neighbours_ang": "1 C at 1.851, 2 C at 1.878, 1 C at 1.899"}, {"element": "C", "height_ang": -3.55, "neighbours_ang": "3 Si at 1.896, 1 Si at 1.911"}, {"element": "C", "height_ang": -1.89, "neighbours_ang": "1 Si at 1.851, 2 Si at 1.874, 1 Si at 1.894"}, {"element": "Si", "height_ang": -1.75, "neighbours_ang": "1 C at 1.894, 3 C at 1.910"}, {"element": "Si", "height_ang": -1.04, "neighbours_ang": "2 C at 1.874, 1 C at 1.909, 1 Si at 2.266"}, {"element": "C", "height_ang": -0.8, "neighbours_ang": "1 C at 1.644, 3 Si at 1.909"}]}, "starts_on_the_coarser_mesh_r2SCAN": [{"start": "the ideal structure", "atoms": 88, "energy_mJ_per_m2": 2114, "sideways_move_from_the_ideal_ang": 0.22, "ended": "as the one given"}, {"start": "the potential's lowest", "atoms": 88, "energy_mJ_per_m2": 2114, "sideways_move_from_the_ideal_ang": 0.22}, {"start": "a shake of the best", "atoms": 88, "energy_mJ_per_m2": 2114, "sideways_move_from_the_ideal_ang": 0.22}], "perfect_crystal_r2SCAN": {"space_group": "P6_3mc (186)", "unstrained_cell_to_which_the_indices_refer": {"a_ang": 3.075, "b_ang": 3.075, "c_ang": 5.048, "alpha": 90.0, "beta": 90.0, "gamma": 120.0}, "bulk_modulus_at_fixed_shape_and_sites_GPa": 227, "unstrained_gap_eV": 2.66, "atoms": [{"element": "Si", "neighbours_ang": "3 C at 1.883, 1 C at 1.897", "bader_charge_e": 2.9}, {"element": "C", "neighbours_ang": "3 Si at 1.883, 1 Si at 1.897", "bader_charge_e": -2.9}]}, "structure_r2SCAN": {"space_group": "Pnnm (58)", "cell_ang": [[3.075, 0.0, 0.0], [0.0, 5.048, 0.0], [0.0, 0.0, 58.789]], "atoms_ang": ["Si 0.000 4.936 0.788", "C 0.000 3.038 0.784", "Si 1.538 2.412 1.671", "C 1.538 0.514 1.677", "Si 1.538 4.935 3.454", "C 1.538 3.038 3.445", "Si 0.000 2.411 4.331", "C 0.000 0.514 4.345", "Si 0.000 4.934 6.124", "C 0.000 3.037 6.102", "Si 1.538 2.411 6.986", "C 1.538 0.513 7.021", "Si 1.538 4.930 8.806", "C 1.538 3.034 8.749", "Si 0.000 2.407 9.626", "C 0.000 0.511 9.717", "Si 0.000 4.917 11.516", "C 0.000 3.028 11.369", "Si 1.538 2.383 12.225", "C 1.538 0.489 12.462", "C 1.538 5.180 14.066", "Si 1.538 3.286 14.303", "C 0.000 2.641 15.158", "Si 0.000 0.753 15.011", "C 0.000 5.158 16.811", "Si 0.000 3.262 16.901", "C 1.538 2.635 17.779", "Si 1.538 0.740 17.721", "C 1.538 5.156 19.506", "Si 1.538 3.258 19.542", "C 0.000 2.632 20.426", "Si 0.000 0.735 20.403", "C 0.000 5.155 22.182", "Si 0.000 3.258 22.196", "C 1.538 2.631 23.082", "Si 1.538 0.734 23.074", "C 1.538 5.155 24.850", "Si 1.538 3.258 24.856", "C 0.000 2.631 25.743", "Si 0.000 0.734 25.740", "C 0.000 5.155 27.515", "Si 0.000 3.257 27.518", "C 1.538 2.631 28.406", "Si 1.538 0.733 28.404", "C 1.538 5.155 30.179", "Si 1.538 3.258 30.182", "C 0.000 2.631 31.071", "Si 0.000 0.733 31.066", "C 0.000 5.155 32.840", "Si 0.000 3.258 32.848", "C 1.538 2.631 33.740", "Si 1.538 0.734 33.726", "C 1.538 5.156 35.496", "Si 1.538 3.260 35.519", "C 0.000 2.632 36.416", "Si 0.000 0.734 36.380", "C 0.000 5.159 38.143", "Si 0.000 3.264 38.201", "C 1.538 2.634 39.111", "Si 1.538 0.738 39.020", "C 1.538 5.165 40.764", "Si 1.538 3.277 40.911", "C 0.000 2.656 41.856", "Si 0.000 0.762 41.619", "Si 0.000 4.907 43.697", "C 0.000 3.013 43.460", "Si 1.538 2.392 44.406", "C 1.538 0.504 44.552", "Si 1.538 4.931 46.296", "C 1.538 3.035 46.205", "Si 0.000 2.405 47.116", "C 0.000 0.510 47.173", "Si 0.000 4.935 48.936", "C 0.000 3.037 48.901", "Si 1.538 2.410 49.797", "C 1.538 0.513 49.820", "Si 1.538 4.935 51.590", "C 1.538 3.038 51.577", "Si 0.000 2.411 52.468", "C 0.000 0.514 52.477", "Si 0.000 4.936 54.250", "C 0.000 3.038 54.245", "Si 1.538 2.412 55.134", "C 1.538 0.514 55.138", "Si 1.538 4.936 56.913", "C 1.538 3.039 56.910", "Si 0.000 2.412 57.798", "C 0.000 0.514 57.801"]}, "run_times": ["r²SCAN relaxation of the perfect crystal, in the DFT code (4 atoms): 8 s on 8 vCPUs (AMD EPYC).", "a search of a boundary's structures on the learned potential PET-MAD (88 atoms): 59 s on 16 vCPUs (AMD EPYC).", "r²SCAN relaxation of a fault, with single points of it and of the perfect crystal, in the DFT code (88 atoms): 1,634 s on 16 vCPUs (AMD EPYC 9755).", "HSE06 single points on r²SCAN's structures, in the DFT code (88 atoms): 844 s on 32 vCPUs (AMD EPYC 9755).", "PBEsol search for the perfect crystal's volume, in the DFT code (4 atoms): 11 s on 8 vCPUs (Intel Xeon).", "PBEsol single points on r²SCAN's structures, in the DFT code, 2 runs (88 atoms): 107 to 118 s each on 16 vCPUs (AMD EPYC 9755, Intel Xeon 6975P-C).", "LDA search for the perfect crystal's volume, in the DFT code (4 atoms): 10 s on 8 vCPUs (Intel Xeon).", "LDA single points on r²SCAN's structures, in the DFT code, 2 runs (88 atoms): 48 to 109 s each on 16 vCPUs (Intel Xeon 6975P-C, Intel Xeon Platinum 8488C).", "TASK single points on r²SCAN's structures, in the DFT code, 2 runs (88 atoms): 94 to 241 s each on 16 vCPUs (AMD EPYC 9755, Intel Xeon 6975P-C)."]}